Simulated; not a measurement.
{"formula": "Ag2CoV2Te6", "space_group": "C2/m", "property": "relaxed structure and formation energy", "method": {"name": "r²SCAN+rVV10", "program": "dft", "known_error": "On compounds with a large volume per atom in our tests, it missed measured formation enthalpies by 0.06 eV per atom and volumes by 1.7% on average. Its competing phases and elements may have used any of our builds. Put on one zero, their energies agreed within 0.13 meV per atom in nine of ten, but about one magnetic run in fifty ended in another state."}, "notes": ["A learned potential took the relaxation's first steps, and DFT finished it. No distortion of lower symmetry was looked for, except any that an order of spins or orbitals brings, so the crystal may be unstable against one.", "The values with spin–orbit coupling rest on a further run, with no atom moved and the spins started along c. All the others leave it out.", "The hull is built from a list of measured and predicted phases of these elements, in the same method. Most of those were relaxed by a learned potential and then loosely by DFT, which in a few left the potential's cell as it was.", "In our tests the cohesive energies of 22 transition metals missed by 0.4 eV per atom on average, and a compound carries its elements' errors in proportion.", "The states at the Fermi level are averaged over about 0.1 eV.", "A label such as Te1 counts that element's sites, in the structure's order.", "Our list of phases has no other structure of this formula, so none was compared.", "r²SCAN+rVV10 can give a metal moments that are too large, or that the real one lacks, and can choose the wrong order."], "caution": "Some of these results are doubtful; see the notes after them.", "values": {"formation_energy_eV_per_atom": -0.218, "energy_above_hull_meV_per_atom": 132, "cohesive_energy_eV_per_atom": 3.51, "band_gap_eV": 0.0, "states_at_fermi_level_per_eV_per_atom": 0.31, "unenhanced_sommerfeld_coefficient_mJ_per_K2_per_mol_of_atoms": 0.73, "density_g_per_cm3": 6.65, "volume_Å3_per_atom": 25.94, "magnetic_order": "ferromagnetic", "kind_of_order_is_decided_in_this_method": false, "net_moment_μB_per_formula_unit": 4.0, "formation_energy_with_spin_orbit_eV_per_atom": -0.213, "band_gap_with_spin_orbit_eV": 0.0, "states_at_fermi_level_with_spin_orbit_per_eV_per_atom": 0.33, "dimensions_of_bonding": 3, "is_polar": false, "nearest_neighbours_Å": {"Co–Te": 2.58, "Ag–Te": 2.69, "V–Te": 2.69}, "neighbours": {"Ag": "4 Te (2 at 2.69 and 2 at 3.21 Å) and 1 Ag at 3.02 Å [AgTe₄, with angles of 74, 113, 124 and 165°]", "Co": "6 Te (4 at 2.58 and 2 at 2.64 Å) [CoTe₆ octahedron, angles 87 to 93°]", "V": "6 Te (2 at 2.69, 2 at 2.72 and 2 at 2.77 Å) and 1 V at 3.28 Å [VTe₆ octahedron, angles 81 to 105°]", "Te1": "1 Co at 2.64 Å, 2 V at 2.69 Å and 2 Ag at 3.21 Å", "Te2": "1 Co at 2.58 Å, 1 Ag at 2.69 Å and 2 V at 2.72 and 2.77 Å"}, "shortest_distances_of_other_pairs_Å": {"Co–V": 3.69}, "lowest_mixture_of_other_formulas": [{"formula": "VTe2", "space_group": "Pa-3", "share_of_atoms": 0.545, "formation_energy_eV_per_atom": -0.547, "structure_is_by_analogy": true}, {"formula": "CoTe2", "space_group": "Pnnm", "share_of_atoms": 0.273, "formation_energy_eV_per_atom": -0.192, "structure_is_from": "the Materials Project"}, {"formula": "Ag", "share_of_atoms": 0.182}], "energy_above_that_mixture_meV_per_atom": 132}, "structure": {"cell": {"a": 6.618, "b": 11.197, "c": 7.709, "beta": 87.26}, "sites": [["Ag", "4g", 0, 0.1346, 0], ["Co", "2c", 0, 0, 0.5], ["V", "4h", 0, 0.3536, 0.5], ["Te", "4i", 0.2936, 0, 0.7206], ["Te", "8j", 0.166, 0.1656, 0.309]], "relaxed_in": "r²SCAN+rVV10", "before_relaxation": {"source": "a calculated one from the Alexandria database", "space_group": "C2/m", "cell": {"a": 6.649, "b": 11.276, "c": 8.193, "beta": 98.64}, "sites": [["Ag", "4g", 0, 0.1367, 0], ["Co", "2c", 0, 0, 0.5], ["V", "4h", 0, 0.3621, 0.5], ["Te", "4i", 0.3444, 0, 0.7137], ["Te", "8j", 0.122, 0.1672, 0.3255]]}}, "notes_on_the_results": {"notes": ["Through its 4 Te, Ag shares edges with 1 Ag and 2 Co, and corners with 8 V. Through its 6 Te, Co shares edges with 4 Ag and 6 V. Through its 6 Te, V shares edges with 3 Co and 3 V, and corners with 8 Ag.", "The formation energy is relative to fcc Ag, ferromagnetic fcc Co (lower in r²SCAN+rVV10 than its usual form), bcc V and trigonal Te.", "The magnetic order is undecided, since the lowest states are too close to rank with confidence."]}, "run_times": {"relaxation_and_ground_state": ["The learned potential PET-OMat, first guess at the structure, which DFT may not use (11 atoms): 10 s on 4 vCPUs (AMD EPYC).", "r²SCAN+rVV10 single point (11 atoms, 30 k-points, spin-polarised): 17 s on 4 vCPUs (AMD EPYC).", "r²SCAN+rVV10 single point, 35 runs: from 6 s (11 atoms, 180 k-points, light settings) to 87 s (22 atoms, 192 k-points, spin-polarised) on 16 vCPUs, summing to 18 min.", "r²SCAN+rVV10 relaxation, 3 runs (11 atoms, spin-polarised): from 23 s (144 k-points, 5 steps) to 57 s (144 k-points, 9 steps) on 16 vCPUs (AMD EPYC), summing to 2.0 min.", "r²SCAN+rVV10 single point with band energies (11 atoms, 360 k-points, bands at 215 k-points, spin-polarised): 56 s on 16 vCPUs (AMD EPYC).", "r²SCAN+rVV10 single point with density of states (11 atoms, 63 k-points, 504-point k-mesh for the density of states, spin-polarised): 16 s on 16 vCPUs (AMD EPYC).", "r²SCAN+rVV10+SOC single point with density of states (11 atoms, 63 k-points, 504-point k-mesh for the density of states): 75 s on 16 vCPUs (AMD EPYC).", "Together these used 6.0 vCPU-hours."]}}